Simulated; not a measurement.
{"property": "adsorption energy", "adsorbate": "HfCp2Me2", "adsorbate_name": "bis(cyclopentadienyl)dimethylhafnium", "adsorbate_formula": "C12H16Hf", "surface": "bare θ-TaN(0001), ending in Ta", "series": ["Adsorption of compounds of Hf on bare θ-TaN(0001), ending in Ta, changing the ligands"], "definition": "The energy of the slab with one adsorbate, less those of the relaxed clean slab and the free adsorbate, so that a negative one means binding. It has no zero-point, thermal or spin–orbit term.", "method": "Plane-wave PAW DFT, with a dipole correction and Gaussian smearing of 0.2 eV, extrapolated to none. r²SCAN+rVV10 relaxed the slabs at a cutoff of 570 eV with a shifted 2×2 mesh, and their energies are single points with a shifted 3×3 mesh. rev-vdW-DF2 and vdW-DF2 each relaxed the lowest structure and its references again, with no search of its own (so a looser form may be lower in it) and with the slab scaled to its own lattice, at 510 eV (570 for vdW-DF2). The free adsorbate is in a box, at Γ with 0.01 eV of smearing, relaxed from a conformer that the learned potential OrbMol chose. The DFT code's cutoffs are the middle of a smooth edge, and its single points have its search for lower electronic states. The slab's runs have no spin.", "slab": "The slab was cut from the bulk crystal, with 7 atomic layers, and Ta outermost on both sides. The lowest 3 are held at the bulk's places. Its cell has 48 Ta and 36 N, and one adsorbate on one side, which is 1.12 per nm².", "search": "The learned potential PET-MAD with D3 and another learned potential proposed poses from 240 starts and 48 further moves. DFT took a few steps in 14 trials, and went on to relax 5. The search was for the whole molecule, and didn't look for its reactions, whose products may lie much lower. A further search with PET-MAD, from 80 more starts, let the molecule's ligands slip on its metal, and DFT's trials include its best whole poses. Starts were put in contact, so a barrier may lie between the gas and a structure here.", "known_errors": "Against 5 measured energies of small molecules on RuO₂, IrO₂ and TiN, r²SCAN+rVV10 failed our check. It missed them by 0.47 eV on average (41% of their mean), mostly binding too strongly. The other methods' errors in the energies were 31% in rev-vdW-DF2, 17% in vdW-DF2 and 36% in RPBE. None of those adsorbates had Hf. Against the RPA on its own structures, on Cu, Ru, Mo and TiN, r²SCAN+rVV10 bound molecules more strongly by 0.42 eV on average (44%, in 38 cases), and atoms and radicals by 0.45 eV (12%, in 17). rev-vdW-DF2 did so by 21% and 13%. In 70 random cases, two searches that were at least as thorough as this one differed by over 0.05 eV in five (by up to 1.2 eV, or about 50%), and in a sixth only one of them found a minimum with the molecule whole. So a lower structure is missed in a few per cent or more. In 25 cases, 1.3 to 2 times the area moved the energy by 0.02 eV on average (1%), and 0.19 at most. On ten metallic faces two more held layers moved CO's and O's energies by 0.06 eV on average (2%), and by 0.13 at most.", "notes": ["A ligand has slipped or loosened, so that 4 of the molecule's 12 Hf–C bonds are still near a normal length.", "θ-TaN has the structure of WC, and isn't the usual hexagonal phase, ε. Barrier films are mostly cubic or amorphous.", "The energies here count from a higher, metastable form."], "doubts": ["Some of these results are doubtful; see the notes after them."], "adsorption_energy_eV": {"r²SCAN+rVV10": -3.66, "rev-vdW-DF2": -3.01, "vdW-DF2": -0.12}, "agreement": "The 3 functionals agree on the sign. They span 3.54 eV, or 97% of r²SCAN+rVV10's value.", "lower_product_from_another_start": {"about": "So in r²SCAN+rVV10 the whole adsorbate is at best metastable. The barrier to this wasn't calculated and may be high, and other products may lie lower.", "binding": "It is split into C11H13Hf (bonded to the surface's Ta) and CH3 (bonded to the surface's Ta). Within the adsorbate 2 Hf–C bonds opened and 1 Hf–H bond formed.", "energy_from_the_same_zero_eV": {"r²SCAN+rVV10": -5.06, "rev-vdW-DF2": -4.56, "vdW-DF2": null}, "why_null": {"vdW-DF2": "It didn't keep this form in that functional. It is split into C10H10Hf (bonded to the surface's Ta) and 2 × CH3 (bonded to the surface's Ta). Within the adsorbate 5 Hf–C bonds opened."}}, "in_r²SCAN+rVV10": {"geometry": {"about": "A bond here is a distance within 0.4 Å of the sum of two covalent radii, or 0.3 Å with H.", "binding": "6 of its C are each bonded to 1 Ta of the surface; 2 of its C are each bonded to 3 Ta of the surface; 2 of its C are each bonded to 2 Ta of the surface; 3 of its H are each bonded to 1 Ta of the surface. Within the adsorbate 6 Hf–C bonds opened and 1 Hf–H bond formed.", "bonds_to_the_surface": {"adsorbate C (which had bonds to 2 C, 1 H and 1 Hf) to surface Ta (which had 3 N among its neighbours)": {"ang": [2.13, 2.16, 2.27, 2.29, 2.31, 2.31, 2.38, 2.39, 2.42, 2.46, 2.47, 2.49, 2.49, 2.51, 2.52, 2.52], "bond_index_ICOBI": [0.62, 0.61, 0.3, 0.28, 0.44, 0.44, 0.33, 0.31, 0.32, 0.3, 0.25, 0.25, 0.29, 0.23, 0.29, 0.25]}, "adsorbate H (which had bonds to 1 C) to surface Ta (which had 3 N among its neighbours)": {"ang": [1.94, 1.97, 2.28], "bond_index_ICOBI": [0.14, 0.14, 0.05]}}, "height_of_its_lowest_C_over_the_outermost_Ta_ang": 1.76, "its_most_changed_bonds_free_and_adsorbed_ang": {"Hf–C": [[2.534, 4.301], [2.534, 4.275], [2.525, 4.117], [2.525, 3.866]], "C–C": [[1.419, 1.572], [1.412, 1.538], [1.411, 1.533], [1.413, 1.519]], "C–H": [[1.079, 1.194], [1.079, 1.182], [1.079, 1.124], [1.078, 1.106]]}, "largest_move_in_the_slab_but_for_H_ang": {"Ta": 0.13}, "shortest_distance_to_its_periodic_images_ang": 1.84}, "parts_of_the_energy_eV": {"straining_the_slab": 0.28, "straining_the_adsorbate": 11.14, "between_its_periodic_images_without_the_slab": 0.21, "joining_the_two_in_those_shapes": -15.29}, "rVV10's_term_within_the_whole_eV": -1.32, "bader_charges_e": {"net_on_the_adsorbate's_atoms": -3.37, "at_its_closest_bonds_before_and_after": {"adsorbate C (which had bonds to 2 C, 1 H and 1 Hf)": [-0.13, -0.29], "adsorbate H (which had bonds to 1 C)": [0.04, -0.08], "surface Ta (which had 3 N among its neighbours)": [0.79, 1.31]}}, "dipole_of_the_free_adsorbate_debye": 1.79, "work_function_clean_and_covered_eV": [5.23, 3.22], "d_band_centre_of_the_clean_site_from_the_fermi_level_eV": {"Ta": 1.42}, "other_relaxed_structures": [{"binding": "2 of its C are each bonded to 1 Ta of the surface; 2 of its C are each bonded to 2 Ta of the surface; 1 of its C is bonded to 3 Ta of the surface; 2 of its H are each bonded to 1 Ta of the surface. Within the adsorbate 1 Hf–C bond opened.", "closest_bonds": ["adsorbate C (which had bonds to 2 C, 1 H and 1 Hf) to surface Ta (which had 3 N among its neighbours), 2.13 Å", "adsorbate C (which had bonds to 2 C, 1 H and 1 Hf) to surface Ta (which had 3 N among its neighbours), 2.23 Å"], "energy_from_the_same_zero_eV": -3.14}], "structure": {"about": "In Å, from the slab's nearest atom, with z along the outward normal.", "cell_ang": [[10.15, 0.0, 0.0], [-5.075, 8.79, 0.0], [0.0, 0.0, 30.0]], "adsorbate": ["Hf 1.22 -0.71 3.85", "C -0.82 1.43 1.91", "C -0.08 0.16 2.28", "C -1.05 -0.96 1.92", "C -2.42 -0.28 1.98", "C -2.26 1.18 2.23", "H -0.38 2.37 2.29", "H 0.94 0.18 1.69", "H -0.92 -1.91 2.45", "H -3.19 -0.76 2.57", "H -2.71 1.64 3.11", "C 2.57 -1.44 2.27", "C 3.23 -0.11 1.77", "C 4.67 -0.26 2.17", "C 4.95 -1.72 1.95", "C 3.61 -2.48 1.93", "H 1.55 -1.77 1.74", "H 2.80 0.86 2.15", "H 5.02 0.23 3.08", "H 5.75 -2.15 2.54", "H 3.53 -3.41 2.50", "C 0.26 -2.28 5.02", "H -0.81 -2.10 5.17", "H 0.71 -2.39 6.02", "H 0.35 -3.25 4.51", "C 2.21 0.75 5.14", "H 1.99 1.77 4.80", "H 3.30 0.63 5.09", "H 1.91 0.68 6.19"], "nearest_atoms_of_the_slab": ["Ta 0.00 0.00 0.00", "Ta 2.45 -1.49 0.00", "Ta 5.04 -0.04 0.08", "Ta -2.58 1.46 0.12", "Ta 2.50 1.45 -0.03", "Ta 5.01 -2.98 0.02", "Ta -2.55 -1.49 0.01", "Ta -0.06 2.88 0.00", "Ta -0.11 -2.95 -0.02", "Ta 2.45 -4.43 0.00", "N 3.34 -0.04 -1.45", "N 0.79 -1.49 -1.48", "N 0.80 1.45 -1.48", "N 3.31 -2.96 -1.45", "N -1.73 -0.04 -1.44", "N 5.87 -1.51 -1.44", "Ta 5.02 2.93 0.00", "N -1.76 2.91 -1.45", "Ta 7.53 -4.45 -0.03"]}}, "as_the_other_functionals_relaxed_it": {"rev-vdW-DF2": {"lattice_longer_by_percent": 0.3, "binding": "6 of its C are each bonded to 1 Ta of the surface; 2 of its C are each bonded to 3 Ta of the surface; 2 of its C are each bonded to 2 Ta of the surface; 3 of its H are each bonded to 1 Ta of the surface. Within the adsorbate 6 Hf–C bonds opened.", "bond_from_its_C_to_Ta_ang": 2.14}, "vdW-DF2": {"lattice_longer_by_percent": 2.7, "binding": "6 of its C are each bonded to 1 Ta of the surface; 2 of its H are each bonded to 1 Ta of the surface; 4 of its C are each bonded to 2 Ta of the surface. Within the adsorbate 6 Hf–C bonds opened.", "bond_from_its_C_to_Ta_ang": 2.18}}, "orbital_levels_from_the_vacuum_eV": {"about": "An empty level within 1.2 eV of the vacuum is left out.", "r²SCAN+rVV10": {"free_adsorbate": {"highest_filled": -5.95, "lowest_empty": -1.53}}}, "notes_on_the_results": {"doubts": ["It counts as whole, but has 8 Hf–C bonds stretched by over 18%, and so has gone part of the way to a reaction."]}, "runs_below": "They are those on the slab with its adsorbate, and any that ran out of memory. The references' had like inputs, and are left out with their warnings. The first steps were stopped after six on purpose, which the DFT code can call a failure.", "run_times": ["relaxations with a learned potential, and not DFT (113 atoms): 44 s on one shared H100.", "search for poses with the learned potential PET-MAD-S 1.6.0 and D3, 2 runs (113 atoms): 1,279 to 1,563 s each on 16 vCPUs (AMD EPYC).", "r²SCAN+rVV10 first steps from several poses in the DFT code, 4 runs (113 atoms): 1,240 to 4,838 s each on 8 vCPUs (AMD EPYC, Intel Xeon).", "r²SCAN+rVV10 relaxation, 5 runs (113 atoms): 112 to 2,652 s each on 8 vCPUs (AMD EPYC, Intel Xeon).", "run in the DFT code that needed more memory, 2 runs: 762 to 998 s each on 8 vCPUs (AMD EPYC).", "r²SCAN+rVV10 single point (113 atoms): 743 s on 16 vCPUs (AMD EPYC).", "r²SCAN+rVV10 single point, 2 runs (113 atoms): 832 to 1,529 s each on 8 vCPUs (AMD EPYC, Intel Xeon).", "rev-vdW-DF2 relaxation, 2 runs (113 atoms): 632 to 1,641 s each on 8 vCPUs (AMD EPYC, Intel Xeon).", "rev-vdW-DF2 single point, 2 runs (113 atoms): 180 to 190 s each on 8 vCPUs (AMD EPYC).", "vdW-DF2 relaxation, 2 runs (113 atoms): 1,971 to 2,051 s each on 8 vCPUs (Intel Xeon).", "vdW-DF2 single point, 2 runs (113 atoms): 213 to 356 s each on 8 vCPUs (AMD EPYC)."]}